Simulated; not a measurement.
{"formula": "SrLaAsS", "space_group": "R3m", "property": "spin–orbit splittings at the band edges", "method": {"name": "r²SCAN with spin–orbit coupling", "program": "dft", "known_error": "In our tests on 11 semiconductors with no atom heavier than tellurium, r²SCAN's split-off energies were typically 5% under the measured ones (in Carrier and Wei, arXiv:cond-mat/0403409), while its gaps are usually too narrow, and its spin splittings have had only one test against measurement (Sakano et al., arXiv:1205.3005)."}, "notes": ["The bands, and so the gap, were made self-consistent with spin–orbit coupling, with no atom moved.", "Coordinates of k are in the reciprocal axes of the conventional cell."], "caution": "Some of these results are doubtful; see the notes after them.", "values": {"r²SCAN_gap_without_the_coupling_eV": 1.02, "r²SCAN_gap_with_the_coupling_eV": 0.95, "valence_top_at": "Γ", "conduction_bottom_at": "zone-boundary point k = (0, 0.5, 1)", "valence_spin_splitting_meV": 0, "valence_spin_splitting_coefficient_α_eV_Å": "under 0.05", "conduction_spin_splitting_meV": 0, "conduction_spin_splitting_coefficient_α_eV_Å": 0.14}, "structure": {"cell": {"a": 4.339, "c": 21.114}, "sites": [["Sr", "3a", 0, 0, 0], ["La", "3a", 0, 0, 0.4989], ["As", "3a", 0, 0, 0.7552], ["S", "3a", 0, 0, 0.2475]], "relaxed_in": "r²SCAN+rVV10", "starting_structure": "a calculated one from the Alexandria database"}, "ground_state": {"method": "r²SCAN+rVV10", "program": "dft", "energy_above_hull_meV_per_atom": 75, "magnetic_order": "none"}, "notes_on_the_results": {"notes": ["Without the coupling, the valence edge at Γ has three levels within 402 meV. With it, the second pair of levels there lies 122 meV lower than the first, and the third 502 meV lower. The closest fit to one threefold level has a split-off energy of 216 meV. That doesn't count as a value, since levels so far apart may be unrelated, and fit by chance.", "Without the coupling, the conduction edge isn't a threefold level that lies clear of the other bands, so it gets no split-off energy.", "Spins at the valence edge: the band's two branches lie within 1 meV of each other. Near Γ they have no splitting that is linear in k, or one with a coefficient under 0.05 eV Å.", "Spins at the conduction edge: the band's two branches lie within 1 meV of each other. Near the zone-boundary point k = (0, 0.5, 1) they part by 2αk, with a linear coefficient α of 0.14 eV Å along [1 0 0] and next to nothing across it. The spins keep mostly to one axis, roughly along [1 2 0]. Their component along it makes up 100% of their squared length, with each direction of k weighted by its splitting squared. The points that are equivalent to it, or nearly, have other axes, and over them all the share is 39%. Rashba's pattern makes up 53% of the spins' squared length, with the same weights.", "The remaining notes are on the crystal's structure and ground state.", "At its size, the gap in r²SCAN+rVV10 is typically 20 to 40% too narrow, by our tests, and can be under half the real one."]}, "run_times": {"this_property": ["r²SCAN single point, 2 runs (4 atoms): 5 s (108 k-points) and 8 s (392 k-points) on 4 vCPUs (AMD EPYC).", "r²SCAN single point with band energies, 2 runs (4 atoms, 108 k-points): 6 s (bands at 8 k-points) and 7 s (bands at 68 k-points) on 4 vCPUs (AMD EPYC).", "r²SCAN+SOC single point with band energies (4 atoms, 108 k-points, with a search for the band edges over many further k-points): 11 s on 16 vCPUs (AMD EPYC).", "Together these used 4.7 vCPU-minutes."]}}